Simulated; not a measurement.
{"formula": "Ti3WN4", "space_group": "Pm-3m", "property": "plasma frequency and Fermi velocity", "method": {"name": "r²SCAN", "program": "The DFT code and BoltzTraP2 26.3.1", "known_error": "In our tests on 28 metals, its plasma frequencies missed the measured ones by 13% in the median and were mostly too high, most of all in the magnets Fe and FeSn, at 1.7 and 2.6 times the measured."}, "notes": ["BoltzTraP2 interpolated the bands from 240 irreducible k-points. The sums over the Fermi surface are at 300 K, without spin–orbit coupling. The plasma frequency is Drude's, unscreened. All electrons are taken to have one mean free path λ, which isn't calculated. Correlations that make electrons heavier are left out."], "values": {"plasma_frequency_eV": 8.4, "rms_fermi_velocity_1e5_m_per_s": 7.42, "resistivity_times_mean_free_path_1e-16_ohm_m2": 5.26}, "structure": {"cell": {"a": 4.253}, "sites": [["Ti", "3c", 0, 0.5, 0.5], ["W", "1a", 0, 0, 0], ["N", "1b", 0.5, 0.5, 0.5], ["N", "3d", 0.5, 0, 0]], "relaxed_in": "r²SCAN", "starting_structure": "an ordered model of a disordered alloy, made by putting other elements into a structure from the Materials Project or the Crystallography Open Database and relaxing it with the learned potential PET-OMat"}, "ground_state": {"method": "r²SCAN", "program": "dft", "energy_above_hull_meV_per_atom": 138, "magnetic_order": "none"}, "run_times": {"this_property": ["r²SCAN single point with band energies, 5 runs (8 atoms, 9×9×9 k-mesh): from 6 s (bands at 56 k-points) to 15 s (bands at 320 k-points) on 4 vCPUs (AMD EPYC), summing to 52 s.", "BoltzTraP2, band interpolation and Boltzmann transport, 3 runs (8 atoms, 8 bands): from 16 s (56 irreducible k-points) to 18 s (240 irreducible k-points) on 4 vCPUs (AMD EPYC), summing to 51 s.", "Together these used 6.9 vCPU-minutes."]}}